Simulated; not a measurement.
{"material": "amorphous Hf₈₂Sc₁₂Si₆ oxynitride with 30% N", "family": "amorphous high-κ oxides", "design": {"base": "Hf", "second": "Si", "second_percent": 6, "third": "Sc", "third_percent": 12, "fourth": null, "fourth_percent": 0, "nitrogen": 30}, "nominal_atomic_percent": {"Hf": 30.52, "N": 18.83, "O": 43.95, "Sc": 4.47, "Si": 2.23}, "method": "One cell of this glass, which learned potentials quenched from the melt and DFT then relaxed. One cell's values scatter about the glass's. Springs kept the hot anions from pairing. So fast a quench leaves more disorder than a real glass has, and the composition may really crystallise or unmix. VASP then calculated the cells in r²SCAN+rVV10 at one k-point, without spin. A cell counts as relaxed if no force is over 0.15 eV/Å. A learned potential proposes how the ions follow a strain or a field, and directions in which it slides are pinned. That can leave one cell's modulus a fifth too high. The moduli are Voigt's averages, an upper bound. Neighbours are counted within 1.32 times the cation's usual distance to its three nearest anions, and their means are over the cations. The mean bond length averages each kind of bond's median. The formation energy is from the elements' crystals and molecules, whose runs had their own cutoff and k-meshes, with no correction. The electrons' responses are plain r²SCAN's. The spectrum is of independent electrons on a finer mesh, with the empty bands raised by HSE06's shift. Tauc's line is fitted where α is 30,000 to 200,000 per cm, and no gap is given where it ends well below the cells' lowest transitions. The index is at 633 nm, from ε∞ in a finite field, with that spectrum's dispersion.", "check_against_measurements": {"summary": "Against measurements on dense films and bulk glasses of oxides and oxynitrides, this method's mean error, and its root-mean-square error in a change, were: density 1% low and 5% (45 cases); Young's modulus 18% low and 21% (29 cases); index 1% high and 3% (34 cases); dielectric constant κ 3% low and 37% (76 cases); Tauc gap 13% low and 23% (31 cases, and 1 with no value). Over amorphous materials of all sorts, they were 1% high and 2% for 50 bond lengths, and 1% high and 13% for 53 coordination numbers. No formation energy or thermal conductivity was compared.", "properties": {"density": {"bar": "met", "least_change_taken_as_resolved": "12%"}, "Young's modulus": {"bar": "missed, with an error in a change of 21% (23% among films), against a bar of 11% and 64% for predicting no change", "least_change_taken_as_resolved": "26%"}, "refractive index": {"bar": "missed, with an error in a change of 4.1% among films, against a bar of 3.5% and 19% for predicting no change", "least_change_taken_as_resolved": "7%"}, "dielectric constant κ": {"bar": "missed, with an error in a change of 37% (45% among films), against a bar of 15% and 90% for predicting no change", "least_change_taken_as_resolved": "57%"}, "Tauc gap": {"bar": "missed, with an error in a change of 23%, against a bar of 9% and 39% for predicting no change", "least_change_taken_as_resolved": "26%"}, "mean bond length": {"bar": "missed, with an error in a change of 2.7% among films, against a bar of 2% and 22% for predicting no change", "least_change_taken_as_resolved": "4%"}, "mean coordination number": {"bar": "missed, with an error in a change of 13% (15% among films), against a bar of 10% and 69% for predicting no change", "least_change_taken_as_resolved": "17%"}}}, "atoms_in_the_cell": {"Hf": 31, "N": 19, "O": 45, "Sc": 5, "Si": 2}, "density_g_per_cm3": 8.761, "youngs_modulus_gpa": 135.295, "mean_coordination": 5.842, "mean_bond_length_angstrom": 2.11, "formation_energy_ev_per_atom": -3.052, "bulk_modulus_gpa": 113.217, "shear_modulus_gpa": 52.003, "failures": [], "structure_from_the_learned_potential": {"cubic_cell_side_angstrom": 10.888, "positions_angstrom": {"Hf": [[10.351, 1.879, 2.37], [7.013, 6.448, 8.344], [6.218, 0.666, 6.073], [4.001, 6.259, 7.172], [8.885, 10.888, 4.656], [7.458, 7.629, 2.458], [10.873, 2.186, 6.174], [1.423, 6.752, 9.335], [4.935, 3.268, 7.235], [2.569, 0.621, 7.075], [7.548, 4.107, 1.465], [2.944, 3.179, 4.975], [10.576, 4.778, 4.029], [2.176, 3.108, 1.446], [7.878, 3.0, 4.545], [1.66, 3.508, 8.818], [10.386, 8.065, 3.779], [9.902, 3.191, 10.267], [1.296, 0.407, 10.723], [2.035, 10.888, 3.564], [3.22, 9.207, 9.281], [4.638, 9.847, 1.402], [4.669, 6.418, 0.701], [4.856, 0.926, 9.799], [9.315, 0.418, 8.461], [8.38, 3.168, 7.57], [1.95, 7.923, 1.568], [8.293, 0.362, 0.703], [6.821, 8.79, 10.348], [10.621, 5.772, 1.084], [5.419, 1.579, 2.867]], "N": [[4.037, 4.791, 5.646], [6.151, 0.427, 1.326], [1.144, 2.469, 10.536], [1.363, 1.122, 1.966], [0.439, 3.94, 2.177], [2.923, 0.476, 9.226], [3.72, 7.269, 2.347], [9.831, 2.013, 4.279], [6.993, 1.063, 4.205], [6.714, 3.031, 6.29], [0.37, 7.469, 0.212], [8.818, 2.374, 1.114], [0.597, 0.48, 7.41], [3.571, 4.653, 0.637], [8.94, 1.368, 6.563], [10.186, 0.074, 10.495], [8.464, 2.168, 9.297], [10.7, 3.332, 8.008], [4.954, 9.815, 10.216]], "O": [[8.692, 4.435, 3.243], [8.432, 5.034, 8.33], [6.278, 7.16, 4.071], [1.055, 3.904, 5.189], [3.958, 0.026, 3.048], [5.661, 7.525, 7.172], [9.623, 9.363, 8.142], [4.137, 2.055, 0.635], [7.622, 10.096, 6.186], [2.678, 2.689, 7.17], [5.274, 9.744, 5.264], [3.486, 2.841, 3.102], [0.116, 7.096, 7.882], [6.53, 5.92, 1.646], [3.933, 9.847, 7.39], [4.215, 3.073, 9.274], [2.772, 7.698, 7.96], [10.479, 9.57, 5.207], [9.004, 4.887, 0.243], [8.215, 7.636, 9.491], [0.579, 4.989, 10.133], [1.166, 9.184, 9.295], [0.801, 6.542, 2.795], [9.286, 6.863, 2.345], [10.447, 6.565, 5.068], [3.704, 7.59, 5.475], [5.469, 5.054, 8.018], [1.091, 9.167, 2.99], [8.135, 7.026, 6.683], [1.684, 1.387, 5.027], [2.509, 9.913, 5.463], [2.615, 9.787, 0.78], [4.363, 1.702, 5.601], [7.632, 10.513, 9.649], [5.908, 8.345, 1.324], [5.541, 1.291, 7.96], [3.059, 7.437, 10.59], [6.387, 3.34, 3.018], [8.377, 8.761, 3.946], [9.327, 4.157, 5.763], [9.304, 0.062, 2.542], [8.294, 9.031, 0.887], [6.153, 3.703, 0.053], [2.584, 5.259, 8.386], [5.727, 7.024, 9.915]], "Sc": [[9.729, 5.904, 6.942], [9.937, 8.789, 10.098], [4.473, 6.387, 4.044], [0.353, 9.164, 7.175], [6.945, 8.274, 5.681]], "Si": [[4.566, 3.517, 10.813], [3.905, 9.163, 5.884]]}}, "structure_relaxed_by_dft": {"cubic_cell_side_angstrom": 10.883, "positions_angstrom": {"Hf": [[10.333, 1.917, 2.368], [7.037, 6.433, 8.336], [6.182, 0.661, 6.065], [4.019, 6.272, 7.185], [8.881, 0.021, 4.675], [7.455, 7.626, 2.466], [0.013, 2.171, 6.187], [1.449, 6.741, 9.346], [4.929, 3.285, 7.214], [2.596, 0.618, 7.079], [7.533, 4.082, 1.442], [2.927, 3.178, 4.961], [10.571, 4.805, 4.036], [2.169, 3.111, 1.427], [7.861, 3.008, 4.512], [1.698, 3.513, 8.809], [10.375, 8.07, 3.792], [9.911, 3.248, 10.211], [1.265, 0.387, 10.709], [1.998, 0.004, 3.564], [3.214, 9.202, 9.295], [4.608, 9.813, 1.42], [4.676, 6.417, 0.691], [4.859, 0.933, 9.803], [9.235, 0.388, 8.465], [8.376, 3.18, 7.516], [1.942, 7.908, 1.588], [8.277, 0.348, 0.752], [6.806, 8.794, 10.343], [10.598, 5.758, 1.099], [5.389, 1.554, 2.91]], "N": [[4.045, 4.785, 5.652], [6.142, 0.402, 1.375], [1.103, 2.459, 10.513], [1.348, 1.126, 1.945], [0.449, 3.954, 2.177], [2.93, 0.471, 9.233], [3.743, 7.288, 2.351], [9.822, 2.018, 4.286], [7.003, 1.051, 4.212], [6.699, 2.997, 6.27], [0.388, 7.449, 0.232], [8.819, 2.373, 1.065], [0.619, 0.469, 7.423], [3.546, 4.664, 0.622], [8.97, 1.362, 6.563], [10.147, 0.002, 10.485], [8.489, 2.198, 9.244], [10.738, 3.388, 7.961], [4.934, 9.812, 10.244]], "O": [[8.717, 4.4, 3.186], [8.475, 5.025, 8.354], [6.286, 7.153, 4.096], [1.044, 3.914, 5.176], [3.916, 0.021, 3.048], [5.687, 7.534, 7.18], [9.611, 9.34, 8.123], [4.138, 2.057, 0.628], [7.62, 10.114, 6.231], [2.683, 2.683, 7.14], [5.286, 9.73, 5.261], [3.473, 2.858, 3.086], [0.134, 7.098, 7.904], [6.531, 5.909, 1.665], [3.943, 9.826, 7.398], [4.164, 3.076, 9.254], [2.783, 7.698, 7.969], [10.489, 9.589, 5.202], [8.984, 4.903, 0.247], [8.202, 7.654, 9.469], [0.588, 4.979, 10.134], [1.16, 9.158, 9.305], [0.8, 6.529, 2.812], [9.287, 6.859, 2.37], [10.469, 6.581, 5.091], [3.71, 7.577, 5.486], [5.492, 5.046, 8.001], [1.079, 9.158, 2.991], [8.153, 6.991, 6.682], [1.68, 1.391, 5.017], [2.524, 9.921, 5.46], [2.588, 9.778, 0.777], [4.354, 1.694, 5.535], [7.565, 10.556, 9.661], [5.912, 8.333, 1.322], [5.484, 1.3, 7.937], [3.063, 7.426, 10.602], [6.381, 3.315, 2.997], [8.368, 8.775, 3.952], [9.281, 4.187, 5.732], [9.307, 0.081, 2.547], [8.285, 9.004, 0.884], [6.135, 3.706, 0.018], [2.625, 5.262, 8.39], [5.729, 7.016, 9.9]], "Sc": [[9.771, 5.881, 6.956], [9.946, 8.754, 10.086], [4.489, 6.372, 4.049], [0.355, 9.165, 7.174], [6.98, 8.274, 5.695]], "Si": [[4.541, 3.529, 10.791], [3.91, 9.155, 5.883]]}}, "run_times": ["melt and quench on the learned potential PET-MAD-S 1.6 (with VASP's single points, to correct its pressure), 6 runs (97 to 105 atoms): 5,692 to 9,178 s each on 4 vCPUs (AMD EPYC, Intel Xeon).", "r²SCAN+rVV10 relaxation in VASP, 6 runs (97 to 105 atoms): 462 to 2,259 s each on 16 vCPUs (AMD EPYC, Intel Xeon).", "r²SCAN response to a field in VASP, 4 runs (97 to 105 atoms): 1,316 to 2,577 s each on 16 vCPUs (AMD EPYC, Intel Xeon).", "r²SCAN+rVV10 force constants in VASP, 4 runs (97 to 105 atoms): 787 to 1,097 s each on 16 vCPUs (AMD EPYC, Intel Xeon).", "r²SCAN+rVV10 elastic constants in VASP, 6 runs (97 to 105 atoms): 1,179 to 1,694 s each on 16 vCPUs (AMD EPYC, Intel Xeon).", "HSE06 levels in VASP, 4 runs (97 to 105 atoms): 248 to 412 s each on 16 vCPUs (AMD EPYC).", "r²SCAN optical spectrum in VASP, 4 runs (97 to 105 atoms): 729 to 861 s each on 16 vCPUs (AMD EPYC, Intel Xeon)."]}